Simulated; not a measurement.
{"formula": "KEuGeS4", "space_group": "P2_1", "property": "the optical frequencies, with the atoms that move in each", "method": {"name": "lattice dynamics at Γ, starting from the crystal as relaxed in HSEsol", "program": "our DFT code", "run_in": "HSEsol", "as_run": ["Our DFT code calculated the vibrations at Γ by perturbation theory in HSEsol, for the relaxed crystal, in its magnetic order. The force constants come from a coarser k-mesh than usual, on which soft polar vibrations come out too soft."], "in_general": "The harmonic frequencies at the zone centre of the primitive cell are calculated in the ground state's own method and magnetic order, for a metal or an insulator. They leave out the longitudinal shift, anharmonicity and the rest of the zone, so they can't show that a crystal is stable. Against 15 or more crystals' measurements, r²SCAN's and HSE06's highest frequency was typically 2 or 3% off, more if soft. Our DFT code gives the force constants, or VASP the forces on displaced atoms, from which our own scripts take them. The scripts impose the crystal's symmetry and the acoustic sum rule, and find the modes."}, "notes": ["Our DFT code calculated the vibrations at Γ by perturbation theory in HSEsol, for the relaxed crystal, in its magnetic order. The force constants come from a coarser k-mesh than usual, on which soft polar vibrations come out too soft."], "structure": {"cell": {"a": 6.539, "b": 6.652, "c": 8.579, "beta": 107.17}, "sites": [["K", "2a", 0.2364, 0, 0.4362], ["Eu", "2a", 0.2681, 0.9755, 0.9454], ["Ge", "2a", 0.2756, 0.5175, 0.1757], ["S", "2a", 0.0686, 0.5813, 0.9273], ["S", "2a", 0.0754, 0.5238, 0.3376], ["S", "2a", 0.4766, 0.2532, 0.7781], ["S", "2a", 0.4744, 0.2454, 0.2027]], "relaxed_in": "HSEsol", "starting_structure": "a measured one from the Crystallography Open Database"}, "values": {"lowest_optical_vibration_at_Γ_in_cm⁻¹": 60, "highest_vibration_at_Γ_without_the_longitudinal_shift_in_cm⁻¹": 430}, "notes_on_the_results": {"notes": ["Optical vibrations at Γ in cm⁻¹, each with the element that has the largest share of its kinetic energy: 60 (87% K), 65 (89% K), 71 (54% K), 73 (57% K), 78 (52% Eu), 81 (37% Eu), 81 (40% Eu), 94 (51% S), 100 (43% S), 101 (44% K), 116 (51% K), 117 (79% K), 119 (48% S), 124 (65% S), 127 (33% Ge), 139 (53% S), 142 (45% Eu), 150 (58% S), 150 (93% S), 167 (86% S), 180 (97% S), 191 (84% S), 198 (90% S), 202 (90% S), 209 (89% S), 231 (94% S), 236 (83% S), 241 (86% S), 246 (84% S), 254 (90% S), 266 (92% S), 383 (96% S), 388 (94% S), 391 (71% S), 391 (74% S), 411 (68% S), 415 (66% S), 428 (65% S), 430 (64% S).", "Each element's frequency in cm⁻¹, if one of its atoms moved in every primitive cell, all in step, with the other atoms held, as a root mean square over sites and directions: K 88, Eu 117, Ge 261 and S 257. The root mean square of all the frequencies at Γ, with the three acoustic ones as zero, is 225 cm⁻¹."]}, "run_times": {"this_calculation": ["Our DFT code, HSEsol DFPT Γ-point phonons with their ground state (14 atoms, 12 k-points, spin-polarised): 1.9 h on 32 vCPUs (AMD EPYC)."]}}